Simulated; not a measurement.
{"formula": "V4InGeC2", "space_group": "P-6m2", "property": "Bader charges", "method": {"name": "r²SCAN, with Bader's analysis of the density", "program": "our DFT code", "known_error": "In our tests on over 100 crystals, our DFT code's and VASP's mean charges of an element differed by 0.01 e in the median, and by about 0.3 e at most, in perchlorates, where our DFT code's match a calculation with all the electrons."}, "notes": ["Sites are numbered by element in the order of the structure's list, and are given only where an element's atoms differ by 0.05 e or more.", "A Bader charge is not an oxidation state: in a salt it's usually smaller, and in an alloy it also counts how the atoms share the space.", "Our own script averages the atoms' charges, and gives any maximum of the density on a bond between two like atoms of a non-metal or metalloid to those atoms.", "Electrons between the atoms, as in an electride, count as an atom's unless the density has a maximum there."], "values": {"mean_charges_e": {"V": 1.23, "In": -0.51, "Ge": -0.79, "C": -1.82}, "charges_of_unlike_sites_e": {"V1": 1.28, "V2": 1.19}, "mean_basin_volumes_Å3": {"V": 9.5, "In": 21.5, "Ge": 18.3, "C": 11.0}}, "structure": {"cell": {"a": 3.004, "c": 12.773}, "sites": [["V", "2g", 0, 0, 0.3481], ["V", "2h", "1/3", "2/3", 0.1824], ["In", "1a", 0, 0, 0], ["Ge", "1d", "1/3", "2/3", 0.5], ["C", "2i", "2/3", "1/3", 0.2633]], "relaxed_in": "r²SCAN", "starting_structure": "a calculated one, made by putting other elements into a structure from the Materials Project or the Crystallography Open Database and relaxing it with the learned potential PET-OMat"}, "ground_state": {"method": "r²SCAN", "program": "our DFT code", "energy_above_hull_meV_per_atom": 23, "magnetic_order": "none"}, "run_times": {"this_property": ["Our DFT code, r²SCAN single point with Bader charges (8 atoms, 1,024 k-points): 25 s on 4 vCPUs (AMD EPYC)."]}}